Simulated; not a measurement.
{"formula": "GaAlS3", "space_group": "Pnma", "property": "refractive index and optical absorption", "method": {"name": "r²SCAN by independent particles, moved to HSE06's gap, without excitons, local fields, phonons or spin–orbit coupling", "program": "dft", "known_error": "In our tests on 54 crystals with direct gaps over 1.2 eV, it missed the refractive index measured below the gap by 3% on average, while Abbe numbers were about a quarter too high, and absorption near the edge was often only half the measured."}, "notes": ["The onsets share the error of HSE06's gap. In our tests on 150 semiconductors to which it gave 1 to 4 eV, HSE06 missed the measured gap by 0.3 eV on average, and was up to about 1 eV too narrow in ionic ones.", "The remaining notes are on the crystal's structure and ground state.", "The gap in r²SCAN is typically 20 to 30% too narrow, by our tests."], "structure": {"cell": {"a": 9.839, "b": 3.57, "c": 11.886}, "sites": [["Ga", "4c", 0.2359, 0.25, 0.2035], ["Al", "4c", 0.3972, 0.25, 0.8901], ["S", "4c", 0.2631, 0.25, 0.3938], ["S", "4c", 0.4056, 0.25, 0.6837], ["S", "4c", 0.427, 0.25, 0.0961]], "relaxed_in": "r²SCAN", "starting_structure": "a guess, made by putting other elements into another crystal's structure, and relaxing or resizing it with learned potentials"}, "values": {"refractive_index_at_long_wavelengths": 2.3, "electronic_permittivity": 5.3, "refractive_index_at_589_nm": 2.39, "refractive_index_at_589_nm_by_polarisation": {"along a": 2.4, "along b": 2.39, "along c": 2.37}, "birefringence_at_long_wavelengths": 0.019, "birefringence_at_589_nm": 0.025, "abbe_number": 22, "onset_of_direct_absorption_at_1_per_μm_eV": 4.27, "onset_above_band_gap_eV": 0.45, "onset_of_direct_absorption_at_10_per_μm_eV": 4.62, "direct_absorption_at_589_nm_per_μm": 0, "efficiency_of_an_ideal_solar_cell_0.5_μm_thick_by_direct_absorption_percent": 0.0}, "ground_state": {"method": "r²SCAN", "program": "dft", "energy_above_hull_meV_per_atom": 0, "magnetic_order": "none"}, "notes_on_the_results": {"notes": ["Every transition is moved up by 0.60 eV, which makes the least direct gap 3.83 eV, as in HSE06. That is also its band gap, to within 0.02 eV.", "The transition across r²SCAN's least direct gap, at Γ, is forbidden or nearly so: its Kane energy 2|p|²/m is under 0.01 eV. The first transition at that point whose mean Kane energy is 1 eV or more lies 0.56 eV higher.", "Direct absorption that is under 1 per μm, but can still matter in a thick piece, begins at the least direct gap of 3.83 eV.", "Some polarisation reaches 1 per μm at 4.17 eV, and at 4.40 eV all of them do, a spread of 0.23 eV. By axis, it is first reached at 4.34 eV along a, 4.17 eV along b and 4.40 eV along c.", "Up to 11 eV, the mean ε₂, smoothed by 0.1 eV, has peaks of 9.8 at 6.7 eV and 10 at 7.8 eV."]}, "run_times": {"this_property": ["HSE06 single point with band energies (20 atoms, 12 k-points, bands at 6 k-points): 20 s on 16 vCPUs (AMD EPYC).", "r²SCAN single point with independent-particle optics (20 atoms, 48 k-points, 148 bands, k·p interpolation between the k-points): 74 s on 4 vCPUs (AMD EPYC).", "r²SCAN single point with independent-particle optics (20 atoms, 48 k-points, 1 k-point for the optics, 37 empty bands): 23 s on 4 vCPUs (AMD EPYC).", "Together these used 12 vCPU-minutes."]}}